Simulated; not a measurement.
{"material": "amorphous B₃₇Li₃₂Al₃₁ oxide", "family": "silicate glasses and oxynitrides", "design": {"base": "B", "second": "Al", "second_percent": 31, "third": "Li", "third_percent": 32, "fourth": null, "fourth_percent": 0, "nitrogen": 0}, "nominal_atomic_percent": {"Al": 14.22, "B": 16.97, "Li": 14.68, "O": 54.13}, "method": "One cell of this glass, which learned potentials quenched from the melt and DFT then relaxed. One cell's values scatter about the glass's. Springs kept the hot anions from pairing. So fast a quench leaves more disorder than a real glass has, and the composition may really crystallise or unmix. VASP then calculated the cells in r²SCAN+rVV10 at one k-point, without spin. A cell counts as relaxed if no force is over 0.15 eV/Å. A learned potential proposes how the ions follow a strain or a field, and directions in which it slides are pinned. That can leave one cell's modulus a fifth too high. The moduli are Voigt's averages, an upper bound. Neighbours are counted within 1.32 times the cation's usual distance to its three nearest anions, and their means are over the cations. The mean bond length averages each kind of bond's median. The formation energy is from the elements' crystals and molecules, whose runs had their own cutoff and k-meshes, with no correction. The electrons' responses are plain r²SCAN's. The spectrum is of independent electrons on a finer mesh, with the empty bands raised by HSE06's shift. Tauc's line is fitted where α is 30,000 to 200,000 per cm, and no gap is given where it ends well below the cells' lowest transitions. The index is at 633 nm, from ε∞ in a finite field, with that spectrum's dispersion.", "check_against_measurements": {"summary": "Against measurements on dense films and bulk glasses of oxides and oxynitrides, this method's mean error, and its root-mean-square error in a change, were: density 1% low and 5% (45 cases); Young's modulus 18% low and 21% (29 cases); index 1% high and 3% (34 cases); dielectric constant κ 3% low and 37% (76 cases); Tauc gap 13% low and 23% (31 cases, and 1 with no value). Over amorphous materials of all sorts, they were 1% high and 2% for 50 bond lengths, and 1% high and 13% for 53 coordination numbers. No formation energy or thermal conductivity was compared.", "properties": {"density": {"bar": "met", "least_change_taken_as_resolved": "12%"}, "Young's modulus": {"bar": "missed, with an error in a change of 21% (23% among films), against a bar of 11% and 64% for predicting no change", "least_change_taken_as_resolved": "26%"}, "refractive index": {"bar": "missed, with an error in a change of 4.1% among films, against a bar of 3.5% and 19% for predicting no change", "least_change_taken_as_resolved": "7%"}, "dielectric constant κ": {"bar": "missed, with an error in a change of 37% (45% among films), against a bar of 15% and 90% for predicting no change", "least_change_taken_as_resolved": "57%"}, "Tauc gap": {"bar": "missed, with an error in a change of 23%, against a bar of 9% and 39% for predicting no change", "least_change_taken_as_resolved": "26%"}, "mean bond length": {"bar": "missed, with an error in a change of 2.7% among films, against a bar of 2% and 22% for predicting no change", "least_change_taken_as_resolved": "4%"}, "mean coordination number": {"bar": "missed, with an error in a change of 13% (15% among films), against a bar of 10% and 69% for predicting no change", "least_change_taken_as_resolved": "17%"}}}, "atoms_in_the_cell": {"Al": 15, "B": 17, "Li": 14, "O": 55}, "density_g_per_cm3": 2.459, "youngs_modulus_gpa": 93.196, "mean_coordination": 3.826, "mean_bond_length_angstrom": 1.728, "formation_energy_ev_per_atom": -2.789, "bulk_modulus_gpa": 69.586, "shear_modulus_gpa": 36.496, "failures": [], "structure_from_the_learned_potential": {"cubic_cell_side_angstrom": 10.223, "positions_angstrom": {"Al": [[7.892, 3.737, 7.39], [9.242, 1.465, 8.424], [6.938, 8.682, 5.136], [9.284, 1.868, 3.276], [4.369, 1.7, 4.646], [8.694, 6.501, 6.407], [9.61, 9.188, 3.855], [1.655, 2.851, 1.761], [2.352, 9.095, 5.517], [4.744, 6.129, 10.154], [4.476, 4.494, 2.73], [4.465, 9.434, 3.443], [6.964, 4.904, 1.809], [8.15, 0.192, 1.151], [0.683, 6.566, 2.58]], "B": [[2.688, 4.372, 0.354], [6.588, 1.642, 7.929], [8.343, 7.521, 0.878], [1.55, 0.481, 7.904], [2.331, 0.632, 0.042], [0.954, 7.083, 7.406], [5.665, 0.168, 6.58], [1.063, 2.853, 4.61], [7.018, 6.327, 8.415], [7.412, 3.675, 4.388], [9.44, 4.034, 1.693], [5.829, 1.885, 2.144], [4.202, 3.764, 5.683], [3.231, 6.786, 3.894], [0.571, 4.91, 5.993], [3.789, 8.763, 0.526], [0.607, 7.191, 10.132]], "Li": [[5.796, 5.819, 5.033], [7.602, 1.318, 5.378], [3.626, 1.461, 7.659], [2.733, 8.336, 8.477], [4.939, 4.324, 8.079], [0.695, 4.152, 8.636], [7.469, 2.537, 0.129], [5.796, 8.653, 8.434], [6.241, 7.865, 2.065], [2.924, 5.959, 6.504], [10.007, 0.303, 5.865], [1.904, 0.581, 3.409], [8.977, 8.342, 8.548], [8.402, 6.297, 3.719]], "O": [[1.877, 2.538, 3.554], [0.904, 9.598, 4.621], [1.975, 1.221, 9.042], [6.061, 8.803, 3.666], [7.306, 3.65, 5.747], [6.542, 2.933, 8.37], [3.425, 8.087, 4.37], [5.822, 9.066, 6.532], [7.276, 7.62, 8.414], [5.47, 0.794, 7.874], [5.79, 0.976, 5.511], [7.915, 5.485, 7.702], [4.342, 7.829, 9.865], [10.164, 2.065, 4.791], [7.763, 1.143, 7.43], [2.491, 10.192, 7.089], [8.401, 9.688, 5.06], [1.352, 7.035, 1.015], [10.044, 2.771, 1.946], [8.256, 3.983, 1.025], [9.438, 7.372, 10.213], [6.754, 1.233, 1.372], [0.214, 0.418, 7.672], [1.974, 6.329, 3.696], [7.744, 8.752, 0.928], [1.339, 3.891, 5.465], [4.318, 6.003, 3.717], [8.812, 0.993, 9.998], [9.238, 0.25, 2.598], [1.106, 5.534, 7.128], [2.089, 7.687, 6.711], [5.35, 5.616, 1.476], [9.402, 3.161, 8.049], [7.756, 2.494, 3.763], [2.897, 9.601, 10.074], [3.395, 0.204, 4.55], [4.97, 1.191, 2.97], [9.603, 5.288, 5.485], [7.126, 4.796, 3.628], [7.715, 6.532, 1.547], [5.937, 5.703, 8.958], [4.451, 4.904, 6.333], [1.503, 3.763, 0.105], [3.807, 2.566, 6.225], [1.216, 7.247, 8.895], [3.037, 4.101, 1.71], [7.434, 7.023, 5.352], [3.477, 5.011, 9.688], [5.71, 3.268, 1.971], [9.656, 7.623, 3.181], [4.491, 3.513, 4.299], [9.884, 7.565, 7.072], [4.153, 8.872, 1.791], [10.027, 5.073, 2.28], [2.156, 1.21, 1.237]]}}, "structure_relaxed_by_dft": {"cubic_cell_side_angstrom": 10.188, "positions_angstrom": {"Al": [[7.862, 3.738, 7.369], [9.223, 1.456, 8.392], [6.906, 8.65, 5.118], [9.233, 1.842, 3.269], [4.338, 1.704, 4.635], [8.672, 6.491, 6.376], [9.569, 9.145, 3.838], [1.641, 2.844, 1.768], [2.354, 9.068, 5.49], [4.725, 6.109, 10.1], [4.458, 4.481, 2.719], [4.457, 9.417, 3.427], [6.929, 4.876, 1.786], [8.107, 0.17, 1.139], [0.692, 6.535, 2.579]], "B": [[2.663, 4.361, 0.346], [6.564, 1.625, 7.916], [8.314, 7.483, 0.872], [1.568, 0.486, 7.868], [2.322, 0.64, 0.041], [0.958, 7.072, 7.383], [5.624, 0.154, 6.57], [1.059, 2.83, 4.603], [7.003, 6.323, 8.387], [7.368, 3.65, 4.371], [9.41, 4.015, 1.679], [5.8, 1.871, 2.124], [4.188, 3.768, 5.669], [3.231, 6.767, 3.892], [0.571, 4.899, 5.967], [3.76, 8.733, 0.525], [0.629, 7.171, 10.104]], "Li": [[5.791, 5.81, 5.016], [7.573, 1.319, 5.376], [3.625, 1.471, 7.662], [2.762, 8.315, 8.426], [4.904, 4.288, 8.075], [0.687, 4.162, 8.599], [7.443, 2.518, 0.118], [5.803, 8.693, 8.469], [6.202, 7.808, 2.054], [2.911, 5.947, 6.485], [9.965, 0.288, 5.845], [1.906, 0.551, 3.351], [8.965, 8.346, 8.53], [8.388, 6.242, 3.696]], "O": [[1.88, 2.512, 3.551], [0.899, 9.556, 4.595], [1.983, 1.242, 9.005], [6.051, 8.782, 3.639], [7.279, 3.628, 5.732], [6.516, 2.924, 8.351], [3.433, 8.065, 4.364], [5.782, 9.015, 6.512], [7.263, 7.616, 8.404], [5.446, 0.769, 7.879], [5.75, 0.978, 5.511], [7.905, 5.48, 7.671], [4.336, 7.813, 9.826], [10.113, 2.051, 4.783], [7.738, 1.123, 7.414], [2.515, 10.153, 7.062], [8.368, 9.654, 5.047], [1.38, 7.009, 1.024], [10.004, 2.75, 1.956], [8.228, 3.966, 1.001], [9.425, 7.354, 10.187], [6.705, 1.207, 1.337], [0.231, 0.415, 7.641], [1.968, 6.31, 3.712], [7.689, 8.705, 0.909], [1.335, 3.874, 5.452], [4.315, 5.98, 3.703], [8.788, 0.975, 9.962], [9.191, 0.23, 2.581], [1.094, 5.518, 7.112], [2.09, 7.666, 6.676], [5.319, 5.603, 1.459], [9.37, 3.151, 8.017], [7.701, 2.466, 3.74], [2.867, 9.565, 10.029], [3.376, 0.207, 4.536], [4.945, 1.184, 2.962], [9.577, 5.291, 5.437], [7.087, 4.771, 3.605], [7.692, 6.488, 1.542], [5.924, 5.68, 8.919], [4.444, 4.912, 6.317], [1.472, 3.756, 0.108], [3.777, 2.576, 6.216], [1.234, 7.236, 8.865], [3.019, 4.091, 1.705], [7.401, 6.994, 5.329], [3.461, 4.985, 9.637], [5.685, 3.257, 1.948], [9.619, 7.59, 3.148], [4.485, 3.505, 4.285], [9.851, 7.559, 7.048], [4.107, 8.841, 1.794], [10.002, 5.052, 2.27], [2.152, 1.211, 1.239]]}}, "run_times": ["melt and quench on the learned potential PET-MAD-S 1.6 (with VASP's single points, to correct its pressure), 6 runs (100 to 101 atoms): 2,918 to 7,652 s each on 4 vCPUs (AMD EPYC, Intel Xeon).", "r²SCAN+rVV10 relaxation in VASP, 6 runs (100 to 101 atoms): 212 to 447 s each on 16 vCPUs (AMD EPYC).", "r²SCAN response to a field in VASP, 4 runs (100 to 101 atoms): 624 to 2,406 s each on 16 vCPUs (AMD EPYC, Intel Xeon).", "r²SCAN+rVV10 force constants in VASP, 4 runs (100 to 101 atoms): 475 to 832 s each on 16 vCPUs (AMD EPYC).", "r²SCAN+rVV10 elastic constants in VASP, 6 runs (100 to 101 atoms): 535 to 978 s each on 16 vCPUs (AMD EPYC, Intel Xeon).", "HSE06 levels in VASP, 4 runs (100 to 101 atoms): 70 to 147 s each on 16 vCPUs (AMD EPYC, Intel Xeon).", "r²SCAN optical spectrum in VASP, 4 runs (100 to 101 atoms): 249 to 587 s each on 16 vCPUs (AMD EPYC, Intel Xeon)."]}